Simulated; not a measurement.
{"formula": "Y5Sn3", "space_group": "P6_3/mcm", "property": "surface energy and work function", "of": {"face": "(1 0 -1 0)", "terminations": ["YSn, with Y at 1.86 Å beneath it as cut", "Y, with Y at 0.72 Å and Sn at 1.19 Å beneath it as cut"]}, "method": {"name": "r²SCAN on a slab", "program": "dft", "known_error": "In our r²SCAN tests on four faces of Fe and Ni, work functions were 0.25 to 1.0 eV too low, and Fe's mean surface energy matched measurement; other magnets' are untested."}, "notes": ["The slab was started in the crystal's magnetic order, and no other was tried at the face.", "The surface stress is rough: in our test on one face of a metal, it went from 0.8 to 1.9 N/m with the mesh and the thickness.", "The cut breaks 20.3 Y–Y (3.72 to 3.94 Å) and 13.5 Y–Sn (3.08 to 3.21 Å) bonds per nm², for the two new faces together.", "The slab's two sides differ, so its energy and stress are their means, and any pair of numbers is in the order of the terminations.", "The slab is bare and stoichiometric. A learned potential (PET-OMat) chose its cut and starting positions, from which r²SCAN relaxed it, with its middle held. A reconstruction may have been missed, and no other thickness was tried.", "The values leave out spin–orbit coupling."], "caution": "The crystal's structure or ground state is in some doubt; see the notes after the results.", "structure": {"cell": {"a": 8.956, "c": 6.595}, "sites": [["Y", "4d", "1/3", "2/3", 0], ["Y", "6g", 0.24, 0, 0.25], ["Sn", "6g", 0.6059, 0, 0.25]], "relaxed_in": "r²SCAN", "starting_structure": "a measured one from the Crystallography Open Database", "slab": {"atoms": 32, "thickness_A": 15.5, "surface_cell": {"a": 6.6, "b": 8.96, "gamma": 90.0}}}, "values": {"mean_surface_energy_J_per_m2": 1.18, "work_function_eV": [3.31, 2.86], "mean_tensile_surface_stress_averaged_over_directions_N_per_m": 0.6, "outer_atoms_move_out_from_slab_middle_A": [{"Y": -0.01, "Sn": -0.04}, {"Y": -0.24}]}, "ground_state": {"method": "r²SCAN", "program": "dft", "energy_above_hull_meV_per_atom": 0, "magnetic_order": "ferromagnetic", "kind_of_order_is_decided_in_this_method": false}, "notes_on_the_results": {"notes": ["Another cut of this face gives 1.17 J/m².", "The remaining notes are on the crystal's structure and ground state.", "The magnetic order is undecided, since the lowest states are too close to rank with confidence. DFT often gives a metal weak moments that the real one lacks, so this one's may not be real."]}, "run_times": {"this_property": ["The learned potential PET-OMat, first guess at the structure, which DFT may not use (16 atoms): 9 s on 4 vCPUs (AMD EPYC).", "The learned potential PET-OMat, screening and relaxations of candidate slabs, 3 runs (at most 96 atoms): from 49 s (1 face) to 2.5 min (12 faces) on 16 vCPUs (AMD EPYC), summing to 4.3 min.", "r²SCAN relaxation in a fixed cell, 6 runs (spin-polarised, cell with vacuum): from 61 s (32 atoms, 25 k-points, 5 steps) to 10 min (48 atoms, 20 k-points, 5 steps) on 16 vCPUs, summing to 30 min.", "r²SCAN single point, 12 runs (spin-polarised): from 54 s (16 atoms, 490 k-points) to 7.3 min (48 atoms, 35 k-points, cell with vacuum) on 16 vCPUs (AMD EPYC), summing to 35 min.", "Together these used 18 vCPU-hours.", "These runs were for 6 cuts of its faces together."]}}